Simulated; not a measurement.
{"formula": "Hf2FeAg", "space_group": "P4/mmm", "property": "orbital make-up of the electronic states", "method": {"name": "r²SCAN, with Löwdin's projections of the states", "program": "our DFT code", "known_error": "In our tests on 61 crystals, our DFT code and VASP agreed within 0.05 eV on a centre and 1 point on a share nine times in ten, but another choice of orbitals often changes a share by 10 to 60% of itself, and typically moves a centre by 0.1 eV, or by 0.3 for an early metal's d and 0.7 for a metal's p."}, "notes": ["Our DFT code projects the states on free atoms' orbitals, made orthogonal by Löwdin's method, and our own script averages over energy, so counts and shares are approximate.", "A shell's centre is the mean energy of the middle 80% of its filled states, over all its element's atoms, and its marks are the means around their 10% and 90% points. Its count includes its share of the bonds, so a formally empty shell has one too.", "Energies are from the Fermi level, and states are counted down to −12 eV, or −17 for Hf 5d. A shell may have gaps between its marks, so its centre is a mean and needn't be a level. Weight in a distant band can pull a mark far out, and the centre too.", "Densities of states are of both spins, and are converged to about 5%, except beside narrow peaks and in dips. Those at the Fermi level are averaged over about 0.1 eV, so beside a steep edge they take in its tail.", "The rest of the states lies in shells that aren't named, such as most elements' outer s, or in no orbital, as between the atoms. Most metals' empty p shells aren't projected on, so their neighbours' counts and shares take in part of that weight.", "These states are calculated without spin–orbit coupling, which would split Hf 5d.", "The remaining notes are on the crystal's structure and ground state.", "r²SCAN puts the magnetic metals Cr, Fe and Co too low in energy beside many of their compounds, so one that has been made can seem unstable, most of all where that element is among its competing phases.", "r²SCAN can give a metal moments that are too large, or that the real one lacks, and can choose the wrong order."], "values": {"filled_shells": {"Hf 5d": {"electrons_per_atom": 3.1, "centre_eV": -2.26, "lower_mark_eV": -5.0, "upper_mark_eV": -0.4}, "Fe 3d": {"electrons_per_atom": 6.9, "centre_eV": -1.94, "lower_mark_eV": -3.3, "upper_mark_eV": -0.7}, "Ag 4d": {"electrons_per_atom": 9.7, "centre_eV": -5.51, "lower_mark_eV": -6.1, "upper_mark_eV": -4.4}}, "states_at_the_fermi_level_per_eV_per_atom": 0.7, "mean_states_per_eV_per_atom_in_ranges_from_the_fermi_level": {"−1.5 to 0 eV": 0.83, "−0.3 to 0 eV": 0.7, "0 to 0.3 eV": 0.68, "0 to 1.5 eV": 0.73}, "shares_at_the_fermi_level_percent": {"Hf 5d": 58, "Fe 3d": 17, "Ag 4d": 3, "the rest": 22}, "states_at_the_fermi_level_per_eV_per_atom_of_its_element": {"Hf 5d": 0.81, "Fe 3d": 0.48, "Ag 4d": 0.089}}, "structure": {"cell": {"a": 3.193, "c": 6.977}, "sites": [["Hf", "2g", 0, 0, 0.2196], ["Fe", "1c", 0.5, 0.5, 0], ["Ag", "1d", 0.5, 0.5, 0.5]], "relaxed_in": "r²SCAN", "starting_structure": "a calculated one from the Alexandria database"}, "ground_state": {"method": "r²SCAN", "program": "our DFT code", "energy_above_hull_meV_per_atom": 100, "magnetic_order": "antiferromagnetic"}, "notes_on_the_results": {"notes": ["Within 1.5 eV of the Fermi level the density of states, per eV and atom and averaged over about 0.1 eV, is highest (1.20) at −1.05 eV. Within 1.5 eV of the Fermi level it is lowest (0.54) at +1.35 eV."]}, "run_times": {"this_property": ["Our DFT code, r²SCAN single point with density of states (8 atoms, 363 k-points, 2,205-point k-mesh for the density of states, spin-polarised): 33 s on 16 vCPUs (Intel Xeon)."]}}